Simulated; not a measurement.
{"formula": "Na2Ta4O11", "space_group": "R-3c", "property": "the gap and the moments in a hybrid functional", "method": {"name": "a hybrid functional, starting from the crystal as relaxed in r²SCAN", "program": "dft", "settings": {"hybrid": "r2SCANh"}, "run_in": "r²SCANh", "as_run": ["The DFT code calculated the crystal as relaxed in r²SCAN, with no atom moved, in r²SCANh, which has 10% exact exchange at every range, with the rest of exchange and correlation from r²SCAN."], "in_general": "Bands and any moments are made self-consistent in the hybrid from the ground state's magnetic order, with atoms held and without spin–orbit coupling. The less a crystal screens, the more exact exchange it needs. In our tests against 125 nonmagnetic solids' measured gaps, HSE06 was mostly nearer where PBE0 gave under 5 eV, which averaged 0.5 too wide. PBE0 was nearer above. Beyond 6.5 eV both fell short. The DFT code gives the levels and the moments, and our own scripts find the band edges among them."}, "notes": ["The DFT code calculated the crystal as relaxed in r²SCAN, with no atom moved, in r²SCANh, which has 10% exact exchange at every range, with the rest of exchange and correlation from r²SCAN."], "structure": {"cell": {"a": 6.212, "c": 36.685}, "sites": [["Na", "12c", 0, 0, 0.1655], ["Ta", "6b", 0, 0, 0], ["Ta", "18e", 0.3633, 0, 0.25], ["O", "12c", 0, 0, 0.0939], ["O", "18e", 0.752, 0, 0.25], ["O", "36f", 0.0319, 0.2775, 0.5307]], "relaxed_in": "r²SCAN", "starting_structure": "a measured one from the Crystallography Open Database"}, "values": {"band_gap_by_r²SCANh_in_eV": 4.83}, "notes_on_the_results": {"notes": ["Band gap (r²SCANh): 4.83 eV, indirect, from Γ to the zone-boundary point k = (0, 0.5, 1). The least direct gap is 4.96 eV, at the zone-boundary point k = (0, 0.5, 1). r²SCAN's own gap is 4.01 eV, and its least direct gap is 4.12 eV. Here k is in the reciprocal axes of the conventional cell."]}, "run_times": {"this_calculation": ["r²SCANh single point with band energies (34 atoms, 16 k-points, bands at 2 k-points): 31 s on 16 vCPUs (AMD EPYC)."]}}